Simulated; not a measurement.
{"formula": "SrPbF4", "space_group": "P4/mmm", "property": "electric field gradients and quadrupole couplings", "method": {"name": "r²SCAN", "program": "dft", "known_error": "In our tests on 74 crystals, 83 quadrupole couplings of various elements lay typically 10% from the measured ones, and within 25% four times in five, though small ones can be far off."}, "notes": ["The gradients are for atoms at rest. Vzz is the tensor's principal value of largest size. A coupling is the size of eQVzz/h, for the isotope's tabulated quadrupole moment Q (Stone, IAEA, INDC(NDS)-0833, 2021).", "Spin–orbit coupling is left out, which can move the gradients at and beside Pb. In our tests it moved some heavy elements' by next to nothing, and Bi's in Bi₂Se₃ by over half.", "We haven't compared a gradient at Pb with measurement, so the known error doesn't cover it.", "The remaining notes are on the crystal's structure and ground state.", "Without spin–orbit coupling, the gap in r²SCAN of a halide of Tl or Pb is typically about 10% too narrow.", "With spin–orbit coupling a gap in r²SCAN is usually too narrow, so it needn't be nearer the real one than the gap without."], "caution": "Some of these results are doubtful; see the notes after them.", "values": {"sites": {"Sr": {"Vzz_1e21_V_per_m2": 0.36, "asymmetry": 0.0, "Vzz_axis": "along c", "isotope": "87Sr", "quadrupole_coupling_size_MHz": 2.63, "highest_NQR_line_MHz": 0.438}, "Pb": {"Vzz_1e21_V_per_m2": -0.32, "asymmetry": 0.0}, "F": {"Vzz_1e21_V_per_m2": -1.16, "asymmetry": 0.95}}}, "structure": {"cell": {"a": 4.138, "c": 5.864}, "sites": [["Sr", "1a", 0, 0, 0], ["Pb", "1d", 0.5, 0.5, 0.5], ["F", "4i", 0, 0.5, 0.2442]], "relaxed_in": "r²SCAN", "starting_structure": "a calculated one from the Open Quantum Materials Database"}, "ground_state": {"method": "r²SCAN", "program": "dft", "energy_above_hull_meV_per_atom": 0, "magnetic_order": "none"}, "notes_on_the_results": {"notes": ["Where the asymmetry is near 1, Vzz's sign and axis say little."]}, "run_times": {"this_property": ["r²SCAN single point with electric field gradients (6 atoms, 392 k-points): 7 s on 4 vCPUs (Intel Xeon)."]}}